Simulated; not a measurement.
{"formula": "C11H12O3", "space_group": "P2_1", "property": "electric field gradients and quadrupole couplings", "method": {"name": "r²SCAN+rVV10", "program": "dft", "known_error": "In our tests on 74 crystals, 83 quadrupole couplings of various elements lay typically 10% from the measured ones, and within 25% four times in five, though small ones can be far off."}, "notes": ["The gradients are for atoms at rest. Vzz is the tensor's principal value of largest size. A coupling is the size of eQVzz/h, for the isotope's tabulated quadrupole moment Q (Stone, IAEA, INDC(NDS)-0833, 2021). A site's number counts its element's sites in the structure's order.", "Our tests had no ²H. Where water or a CH₃, NH₃ or NH₄ group turns, a measured coupling is an average, and can be far smaller.", "The remaining notes are on the crystal's structure and ground state.", "In a crystal of molecules, the gap in r²SCAN+rVV10 was typically 35 to 45% narrower than by G₀W₀ in our tests."], "structure": {"cell": {"a": 6.765, "b": 7.692, "c": 8.489, "beta": 92.93}, "sites": [["C", "2a", 0.0095, 0, 0.2415], ["C", "2a", 0.0176, 0.265, 0.3991], ["C", "2a", 0.1128, 0.643, 0.7046], ["C", "2a", 0.1496, 0.4859, 0.2573], ["C", "2a", 0.1832, 0.0441, 0.1377], ["C", "2a", 0.2177, 0.2298, 0.0834], ["C", "2a", 0.2206, 0.0244, 0.3094], ["C", "2a", 0.2328, 0.2095, 0.3765], ["C", "2a", 0.2804, 0.3305, 0.2386], ["C", "2a", 0.3665, 0.2289, 0.524], ["C", "2a", 0.3763, 0.2375, 0.9629], ["H", "2a", 0.0262, 0.7558, 0.4791], ["H", "2a", 0.0561, 0.3734, 0.7788], ["H", "2a", 0.0801, 0.2836, 0.03], ["H", "2a", 0.2171, 0.9385, 0.0589], ["H", "2a", 0.3025, 0.9179, 0.364], ["H", "2a", 0.3204, 0.1387, 0.6141], ["H", "2a", 0.3321, 0.1582, 0.8604], ["H", "2a", 0.3601, 0.3607, 0.5718], ["H", "2a", 0.3984, 0.3705, 0.9223], ["H", "2a", 0.4356, 0.3683, 0.2383], ["H", "2a", 0.5193, 0.2006, 0.4975], ["H", "2a", 0.517, 0.1879, 0.0132], ["O", "2a", -0.0028, 0.4436, 0.35], ["O", "2a", 0.1607, 0.6294, 0.2016], ["O", "2a", 0.2903, 0.6617, 0.7284]], "relaxed_in": "r²SCAN+rVV10", "starting_structure": "a measured one from the Crystallography Open Database"}, "values": {"sites": {"C1": {"Vzz_1e21_V_per_m2": 1.89, "asymmetry": 0.13}, "C2": {"Vzz_1e21_V_per_m2": 4.34, "asymmetry": 0.1}, "C3": {"Vzz_1e21_V_per_m2": 4.98, "asymmetry": 0.12}, "C4": {"Vzz_1e21_V_per_m2": -4.07, "asymmetry": 0.78}, "C5": {"Vzz_1e21_V_per_m2": 2.28, "asymmetry": 0.31}, "C6": {"Vzz_1e21_V_per_m2": 1.38, "asymmetry": 0.5}, "C7": {"Vzz_1e21_V_per_m2": 1.96, "asymmetry": 0.43}, "C8": {"Vzz_1e21_V_per_m2": -0.69, "asymmetry": 0.11}, "C9": {"Vzz_1e21_V_per_m2": -0.97, "asymmetry": 0.12}, "C10": {"Vzz_1e21_V_per_m2": 0.83, "asymmetry": 0.46}, "C11": {"Vzz_1e21_V_per_m2": 0.89, "asymmetry": 0.39}, "H1": {"Vzz_1e21_V_per_m2": 2.63, "asymmetry": 0.05, "isotope": "2H", "quadrupole_coupling_size_MHz": 0.182, "highest_NQR_line_MHz": 0.139}, "H2": {"Vzz_1e21_V_per_m2": 2.88, "asymmetry": 0.05, "isotope": "2H", "quadrupole_coupling_size_MHz": 0.199, "highest_NQR_line_MHz": 0.152}, "H3": {"Vzz_1e21_V_per_m2": 2.66, "asymmetry": 0.02, "isotope": "2H", "quadrupole_coupling_size_MHz": 0.184, "highest_NQR_line_MHz": 0.139}, "H4": {"Vzz_1e21_V_per_m2": 2.85, "asymmetry": 0.07, "isotope": "2H", "quadrupole_coupling_size_MHz": 0.197, "highest_NQR_line_MHz": 0.151}, "H5": {"Vzz_1e21_V_per_m2": 2.94, "asymmetry": 0.06, "isotope": "2H", "quadrupole_coupling_size_MHz": 0.203, "highest_NQR_line_MHz": 0.155}, "H6": {"Vzz_1e21_V_per_m2": 2.8, "asymmetry": 0.02, "isotope": "2H", "quadrupole_coupling_size_MHz": 0.193, "highest_NQR_line_MHz": 0.146}, "H7": {"Vzz_1e21_V_per_m2": 2.83, "asymmetry": 0.03, "isotope": "2H", "quadrupole_coupling_size_MHz": 0.195, "highest_NQR_line_MHz": 0.148}, "H8": {"Vzz_1e21_V_per_m2": 2.74, "asymmetry": 0.03, "isotope": "2H", "quadrupole_coupling_size_MHz": 0.189, "highest_NQR_line_MHz": 0.144}, "H9": {"Vzz_1e21_V_per_m2": 2.75, "asymmetry": 0.02, "isotope": "2H", "quadrupole_coupling_size_MHz": 0.19, "highest_NQR_line_MHz": 0.144}, "H10": {"Vzz_1e21_V_per_m2": 2.72, "asymmetry": 0.02, "isotope": "2H", "quadrupole_coupling_size_MHz": 0.188, "highest_NQR_line_MHz": 0.142}, "H11": {"Vzz_1e21_V_per_m2": 2.77, "asymmetry": 0.02, "isotope": "2H", "quadrupole_coupling_size_MHz": 0.192, "highest_NQR_line_MHz": 0.145}, "H12": {"Vzz_1e21_V_per_m2": 2.74, "asymmetry": 0.01, "isotope": "2H", "quadrupole_coupling_size_MHz": 0.189, "highest_NQR_line_MHz": 0.143}, "O1": {"Vzz_1e21_V_per_m2": 14.7, "asymmetry": 0.51, "Vzz_axis": "at 38° to its shortest bond (to C)", "isotope": "17O", "quadrupole_coupling_size_MHz": 9.12, "highest_NQR_line_MHz": 2.62}, "O2": {"Vzz_1e21_V_per_m2": -14.5, "asymmetry": 0.03, "Vzz_axis": "at 89° to its shortest bond (to C)", "isotope": "17O", "quadrupole_coupling_size_MHz": 8.99, "highest_NQR_line_MHz": 2.7}, "O3": {"Vzz_1e21_V_per_m2": -17.4, "asymmetry": 0.3, "Vzz_axis": "at 90° to its shortest bond (to C)", "isotope": "17O", "quadrupole_coupling_size_MHz": 10.8, "highest_NQR_line_MHz": 3.18}}}, "ground_state": {"method": "r²SCAN+rVV10", "program": "dft", "energy_above_hull_meV_per_atom": 202, "magnetic_order": "none"}, "notes_on_the_results": {"notes": ["By Löwdin's projections, O1's p orbital along the axis of Vzz holds 1.27 electrons, and the two across it 1.70 each on average; O2's p orbital along the axis of Vzz holds 1.80 electrons, and the two across it 1.47 each on average; O3's p orbital along the axis of Vzz holds 1.84 electrons, and the two across it 1.44 each on average. These counts move charge from anions to cations, so they compare only between sites with like neighbours, and to about 0.03 electron. In our tests such counts followed large changes of a gradient, but not always those of about 10%."]}, "run_times": {"this_property": ["r²SCAN+rVV10 single point with electric field gradients (52 atoms, 96 k-points): 21 s on 16 vCPUs (AMD EPYC).", "r²SCAN+rVV10 single point (52 atoms, 96 k-points): 35 s on 16 vCPUs (AMD EPYC).", "Together these used 15 vCPU-minutes."]}}